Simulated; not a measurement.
{"formula": "CsLaP4O12", "space_group": "P2_1", "property": "electric field gradients and quadrupole couplings", "method": {"name": "r²SCAN", "program": "dft", "known_error": "In our tests on 74 crystals, 83 quadrupole couplings of various elements lay typically 10% from the measured ones, and within 25% four times in five, though small ones can be far off."}, "notes": ["The gradients are for atoms at rest. Vzz is the tensor's principal value of largest size. A coupling is the size of eQVzz/h, for the isotope's tabulated quadrupole moment Q (Stone, IAEA, INDC(NDS)-0833, 2021). A site's number counts its element's sites in the structure's order.", "The remaining notes are on the crystal's structure and ground state.", "The gap in r²SCAN is typically 20 to 30% too narrow, by our tests."], "caution": "Some of these results are doubtful; see the notes after them.", "structure": {"cell": {"a": 7.262, "b": 9.34, "c": 8.883, "beta": 99.41}, "sites": [["Cs", "2a", 0.173, 0.0025, 0.1777], ["La", "2a", 0.2968, 0.837, 0.6973], ["P", "2a", 0.1479, 0.4621, 0.5441], ["P", "2a", 0.1956, 0.41, 0.2278], ["P", "2a", 0.4158, 0.6111, 0.072], ["P", "2a", 0.4392, 0.2299, 0.6267], ["O", "2a", 0.0038, 0.8674, 0.8161], ["O", "2a", 0.0355, 0.8883, 0.4897], ["O", "2a", 0.1591, 0.5979, 0.6316], ["O", "2a", 0.2281, 0.4917, 0.3893], ["O", "2a", 0.2291, 0.5382, 0.1157], ["O", "2a", 0.2926, 0.3546, 0.6406], ["O", "2a", 0.3445, 0.2999, 0.2312], ["O", "2a", 0.3458, 0.0893, 0.5931], ["O", "2a", 0.3557, 0.6826, 0.924], ["O", "2a", 0.424, 0.783, 0.4676], ["O", "2a", 0.427, 0.0068, 0.9102], ["O", "2a", 0.4559, 0.7346, 0.1984]], "relaxed_in": "r²SCAN", "starting_structure": "a measured one from the Crystallography Open Database"}, "values": {"sites": {"Cs": {"Vzz_1e21_V_per_m2": -4.98, "asymmetry": 0.97, "isotope": "133Cs", "quadrupole_coupling_size_MHz": 0.413, "highest_NQR_line_MHz": 0.08}, "La": {"Vzz_1e21_V_per_m2": -9.14, "asymmetry": 0.85, "Vzz_axis": "at 45° to its shortest bond (to O)", "isotope": "139La", "quadrupole_coupling_size_MHz": 45.5, "highest_NQR_line_MHz": 9.01}, "P1": {"Vzz_1e21_V_per_m2": -7.76, "asymmetry": 0.61}, "P2": {"Vzz_1e21_V_per_m2": -7.65, "asymmetry": 0.42}, "P3": {"Vzz_1e21_V_per_m2": -7.98, "asymmetry": 0.51}, "P4": {"Vzz_1e21_V_per_m2": -8.01, "asymmetry": 0.38}, "O1": {"Vzz_1e21_V_per_m2": 8.13, "asymmetry": 0.08, "isotope": "17O", "quadrupole_coupling_size_MHz": 5.03, "highest_NQR_line_MHz": 1.51}, "O2": {"Vzz_1e21_V_per_m2": 8.16, "asymmetry": 0.22, "isotope": "17O", "quadrupole_coupling_size_MHz": 5.05, "highest_NQR_line_MHz": 1.5}, "O3": {"Vzz_1e21_V_per_m2": 8.51, "asymmetry": 0.19, "isotope": "17O", "quadrupole_coupling_size_MHz": 5.27, "highest_NQR_line_MHz": 1.57}, "O4": {"Vzz_1e21_V_per_m2": 13.3, "asymmetry": 0.42, "isotope": "17O", "quadrupole_coupling_size_MHz": 8.23, "highest_NQR_line_MHz": 2.39}, "O5": {"Vzz_1e21_V_per_m2": 13.1, "asymmetry": 0.39, "isotope": "17O", "quadrupole_coupling_size_MHz": 8.12, "highest_NQR_line_MHz": 2.37}, "O6": {"Vzz_1e21_V_per_m2": 14.3, "asymmetry": 0.35, "isotope": "17O", "quadrupole_coupling_size_MHz": 8.88, "highest_NQR_line_MHz": 2.6}, "O7": {"Vzz_1e21_V_per_m2": 7.87, "asymmetry": 0.22, "isotope": "17O", "quadrupole_coupling_size_MHz": 4.87, "highest_NQR_line_MHz": 1.45}, "O8": {"Vzz_1e21_V_per_m2": 8.23, "asymmetry": 0.19, "isotope": "17O", "quadrupole_coupling_size_MHz": 5.09, "highest_NQR_line_MHz": 1.52}, "O9": {"Vzz_1e21_V_per_m2": 8.57, "asymmetry": 0.06, "isotope": "17O", "quadrupole_coupling_size_MHz": 5.3, "highest_NQR_line_MHz": 1.59}, "O10": {"Vzz_1e21_V_per_m2": 8.61, "asymmetry": 0.1, "isotope": "17O", "quadrupole_coupling_size_MHz": 5.33, "highest_NQR_line_MHz": 1.6}, "O11": {"Vzz_1e21_V_per_m2": 8.17, "asymmetry": 0.17, "isotope": "17O", "quadrupole_coupling_size_MHz": 5.06, "highest_NQR_line_MHz": 1.51}, "O12": {"Vzz_1e21_V_per_m2": 13.1, "asymmetry": 0.42, "isotope": "17O", "quadrupole_coupling_size_MHz": 8.09, "highest_NQR_line_MHz": 2.35}}}, "ground_state": {"method": "r²SCAN", "program": "dft", "energy_above_hull_meV_per_atom": 0, "magnetic_order": "none"}, "notes_on_the_results": {"notes": ["Where the asymmetry is near 1, Vzz's sign and axis say little."]}, "run_times": {"this_property": ["r²SCAN single point with electric field gradients (36 atoms, 60 k-points): 31 s on 16 vCPUs (AMD EPYC)."]}}